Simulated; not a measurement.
{"formula": "BiNbO4", "space_group": "Pnna", "property": "relaxed structure and ground state", "method": {"name": "BLYP", "program": "dft", "in_general": "The crystal is relaxed with density functional theory in a plane-wave PAW code, using BLYP, a GGA functional, with spin. DFT starts from a learned potential's guess (PET-MAD or PET-OMat) where that lies near the starting structure, and from the starting structure too where the guess goes far. A few collinear magnetic orders are tried wherever a moment survives, and the relaxation keeps the starting symmetry unless such an order lowers it. All this is at 0 K, for perfectly ordered crystals, without zero-point energy, spin–orbit coupling, a Hubbard U or long-range dispersion forces.", "caveats": ["Spin–orbit coupling, which is left out, may narrow this gap. In our tests on 266 insulators with bismuth, pooled over methods from PBE and r²SCAN to hybrids and G₀W₀, it took 0.45 eV off the gap in the median, and up to 1.7."]}, "structure": {"cell": {"a": 5.899, "b": 11.973, "c": 5.148}, "sites": [["Bi", "4c", 0.25, 0, 0.2069], ["Nb", "4d", 0.6481, 0.25, 0.25], ["O", "8e", 0.0804, 0.0986, 0.9081], ["O", "8e", 0.1525, 0.6973, 0.0017]], "relaxed_in": "BLYP", "starting_structure": "a measured one from the Crystallography Open Database", "before_relaxation": {"space_group": "Pnna", "cell": {"a": 5.683, "b": 11.717, "c": 4.985}, "sites": [["Bi", "4c", 0.25, 0, 0.2186], ["Nb", "4d", 0.6502, 0.25, 0.25], ["O", "8e", 0.083, 0.097, 0.907], ["O", "8e", 0.145, 0.686, 0.005]]}}, "values": {"volume_Å3_per_atom": 15.15, "density_g_per_cm3": 6.68, "formation_energy_eV_per_atom": -2.212, "band_gap_eV": 3.0, "least_direct_gap_eV": 3.11, "magnetic_order": "none"}, "measured": ["Measured at an unlisted temperature: a = 5.683 Å, b = 11.717 Å and c = 4.985 Å (Lee et al., Journal of Solid State Chemistry 174, 310, 2003; COD 1532718). The relaxed volume is 9.5% larger. In the measured cell, the relaxed fractional coordinates put every atom within 0.14 Å of its measured place."], "notes_on_the_results": {"notes": ["Relaxed BiNbO₄: space group Pnna, 24 atoms in the primitive cell, 15.15 Å³ per atom, 6.68 g/cm³", "Neighbours: Bi has 6 O (2 at 2.18, 2 at 2.35 and 2 at 2.86 Å). Nb has 6 O (2 at 1.86, 2 at 2.03 and 2 at 2.28 Å) [NbO₆ octahedron, uneven bonds, angles 78 to 102°]. O1 has 1 Nb at 2.03 Å and 2 Bi at 2.18 and 2.35 Å. O2 has 2 Nb at 1.86 and 2.28 Å (142° apart) and 1 Bi at 2.86 Å. The shortest Bi–Bi distance is 3.64 Å, Bi–Nb 3.81 Å and Nb–Nb 3.91 Å.", "Formation energy: −2.212 eV per atom, from rhombohedral Bi (space group R-3m), bcc Nb (space group Im-3m) and O₂ molecules.", "Magnetism: no moments survive from a start with parallel spins.", "Band gap (BLYP): 3.00 eV, indirect, from Γ to a point near k = (0.49, 0.11, 0.36). The least direct gap is 3.11 eV, at a point near k = (0.11, 0, 0). Spin–orbit coupling, which is left out, may narrow this gap. In our tests on 266 insulators with bismuth, pooled over methods from PBE and r²SCAN to hybrids and G₀W₀, it took 0.45 eV off the gap in the median, and up to 1.7. Here k is in the reciprocal axes of the conventional cell."]}, "run_times": {"this_calculation": ["BLYP single point, 2 runs (24 atoms): 21 s (24 k-points, spin-polarised) and 24 s (120 k-points) on 4 vCPUs (Intel Xeon).", "BLYP relaxation (24 atoms, 24 k-points, 8 steps): 25 s on 4 vCPUs (Intel Xeon).", "BLYP single point with band energies (24 atoms, 24 k-points, bands at 57 k-points): 13 s on 16 vCPUs (AMD EPYC).", "BLYP single point with band energies, 2 runs (24 atoms, 24 k-points): 70 s (bands at 25 k-points) and 76 s (bands at 29 k-points) on 4 vCPUs (Intel Xeon).", "Together these used 18 vCPU-minutes."]}}